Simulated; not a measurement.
{"formula": "SrIr3Cu2", "space_group": "P6/mmm", "property": "orbital make-up of the electronic states", "method": {"name": "r²SCAN, with Löwdin's projections of the states", "program": "our DFT code", "known_error": "In our tests on 61 crystals, our DFT code and VASP agreed within 0.05 eV on a centre and 1 point on a share nine times in ten, but another choice of orbitals often changes a share by 10 to 60% of itself, and typically moves a centre by 0.1 eV, or by 0.3 for an early metal's d and 0.7 for a metal's p."}, "notes": ["Our DFT code projects the states on free atoms' orbitals, made orthogonal by Löwdin's method, and our own script averages over energy, so counts and shares are approximate.", "A shell's centre is the mean energy of the middle 80% of its filled states, over all its element's atoms, and its marks are the means around their 10% and 90% points. Its count includes its share of the bonds, so a formally empty shell has one too.", "Energies are from the Fermi level, and states are counted down to −12 eV. A shell may have gaps between its marks, so its centre is a mean and needn't be a level. Weight in a distant band can pull a mark far out, and the centre too.", "Densities of states are of both spins, and are converged to about 5%, except beside narrow peaks and in dips. Those at the Fermi level are averaged over about 0.1 eV, so beside a steep edge they take in its tail.", "The rest of the states lies in shells that aren't named, such as most elements' outer s, or in no orbital, as between the atoms. Most metals' empty p shells aren't projected on, so their neighbours' counts and shares take in part of that weight.", "The empty d shell of Sr is projected on for the shares, and not for the counts.", "The d shell of Sr is wide enough to take in part of the neighbours' states, so its weight at the Fermi level can be too high.", "These states are calculated without spin–orbit coupling, which would split Ir 5d.", "The remaining notes are on the crystal's structure and ground state.", "The magnetic orders were compared without spin–orbit coupling, which is strong on Ir, and can change which is lowest."], "caution": "The crystal's structure or ground state is in some doubt; see the notes after the results.", "structure": {"cell": {"a": 5.305, "c": 4.124}, "sites": [["Sr", "1a", 0, 0, 0], ["Ir", "3g", 0.5, 0, 0.5], ["Cu", "2c", "1/3", "2/3", 0]], "relaxed_in": "r²SCAN", "starting_structure": "a calculated one from the Alexandria database"}, "values": {"filled_shells": {"Ir 5d": {"electrons_per_atom": 8.1, "centre_eV": -2.7, "lower_mark_eV": -5.1, "upper_mark_eV": -0.5}, "Cu 3d": {"electrons_per_atom": 9.7, "centre_eV": -3.03, "lower_mark_eV": -4.4, "upper_mark_eV": -1.6}}, "states_at_the_fermi_level_per_eV_per_atom": 0.67, "mean_states_per_eV_per_atom_in_ranges_from_the_fermi_level": {"−1.5 to 0 eV": 1.09, "−0.3 to 0 eV": 1.03, "0 to 0.3 eV": 0.53, "0 to 1.5 eV": 0.53}, "shares_at_the_fermi_level_percent": {"Ir 5d": 78, "Cu 3d": 10, "Sr 4d": 2, "the rest": 10}, "states_at_the_fermi_level_per_eV_per_atom_of_its_element": {"Sr 4d": 0.1, "Ir 5d": 1.04, "Cu 3d": 0.21}}, "ground_state": {"method": "r²SCAN", "program": "our DFT code", "energy_above_hull_meV_per_atom": 64, "magnetic_order": "antiferromagnetic"}, "notes_on_the_results": {"notes": ["Within 1.5 eV of the Fermi level the density of states, per eV and atom and averaged over about 0.1 eV, is highest (1.26) at the lower end of that range. Within 1.5 eV of the Fermi level it is lowest (0.32) at +0.90 eV.", "The remaining notes are on the crystal's structure and ground state.", "DFT often gives a metal weak moments that the real one lacks, so this one's may not be real.", "Spin–orbit coupling takes the ground state's largest spin moment from 0.47 to 0.28 μB."]}, "run_times": {"this_property": ["Our DFT code, r²SCAN single point with density of states, 2 runs (12 atoms, 320 k-points, 1,568-point k-mesh for the density of states, spin-polarised): 26 to 30 s each on 16 vCPUs (AMD EPYC).", "Of these, the runs added for the analysis of the shells (methods run: r²SCAN) used 6.9 vCPU-minutes.", "Of these, the runs added for the analysis of the Fermi level (methods run: r²SCAN) used 8.0 vCPU-minutes.", "A calculation may also rest on runs that weren't added for it."]}}